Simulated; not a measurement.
{"formula": "Hf4Cu2AsP", "space_group": "Pm", "property": "Bader charges", "method": {"name": "r²SCAN, with Bader's analysis of the density", "program": "our DFT code", "known_error": "In our tests on over 100 crystals, our DFT code's and VASP's mean charges of an element differed by 0.01 e in the median, and by about 0.3 e at most, in perchlorates, where our DFT code's match a calculation with all the electrons."}, "notes": ["Sites are numbered by element in the order of the structure's list, and are given only where an element's atoms differ by 0.05 e or more.", "A Bader charge is not an oxidation state: in a salt it's usually smaller, and in an alloy it also counts how the atoms share the space.", "Our own script averages the atoms' charges, and gives any maximum of the density on a bond between two like atoms of a non-metal or metalloid to those atoms.", "Electrons between the atoms, as in an electride, count as an atom's unless the density has a maximum there.", "The values leave out spin–orbit coupling."], "values": {"mean_charges_e": {"Hf": 1.45, "Cu": -1.25, "As": -1.57, "P": -1.71}, "charges_of_unlike_sites_e": {"Hf1": 1.46, "Hf2": 1.45, "Hf3": 1.47, "Hf4": 1.41}, "mean_basin_volumes_Å3": {"Hf": 14.9, "Cu": 17.1, "As": 21.2, "P": 19.9}}, "structure": {"cell": {"a": 5.255, "b": 3.633, "c": 7.542, "beta": 110.27}, "sites": [["Hf", "1a", 0, 0, 0], ["Hf", "1a", 0.497, 0, 0.4892], ["Hf", "1b", 0.0513, 0.5, 0.635], ["Hf", "1b", 0.5592, 0.5, 0.1475], ["Cu", "1a", 0.9205, 0, 0.3537], ["Cu", "1b", 0.6491, 0.5, 0.7771], ["As", "1a", 0.4126, 0, 0.8584], ["P", "1b", 0.1407, 0.5, 0.2774]], "relaxed_in": "r²SCAN", "starting_structure": "a calculated one from the Open Quantum Materials Database"}, "ground_state": {"method": "r²SCAN", "program": "our DFT code", "energy_above_hull_meV_per_atom": 4, "magnetic_order": "none"}, "run_times": {"this_property": ["Our DFT code, r²SCAN single point with Bader charges (8 atoms, 630 k-points): 56 s on 16 vCPUs (AMD EPYC)."]}}